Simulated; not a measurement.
{"formula": "Rb2LiCrBr6", "space_group": "P-3m1", "property": "magnetocrystalline anisotropy and orbital moments", "method": {"name": "r²SCAN with spin–orbit coupling, in the projected form, by second variation", "program": "dft", "known_error": "On insulators with first-row d³ or high-spin d⁵ ions in our tests, it missed the measured anisotropy by up to 0.35 meV per magnetic atom. On eight of those in the DFT code, second variation missed by up to 0.13 meV, which was half of that crystal's measured value, and gave the wrong sign for one with a tiny anisotropy. r²SCAN has no unique form for spins that can tilt. On 60 random magnets with small cells, in the DFT code but with older PAW data and coarser k-meshes, the spin–orbit part in its multicollinear form, which we trust less, differed from the projected form's by a median of 21%, and had the other sign for 6. In the projected form, second variation came within 10% of self-consistent runs for 56 of the 58 of those that had both."}, "notes": ["These values belong to the calculated collinear order, which may well not be the real one, and another order would have others.", "Spin–orbit coupling is added to the collinear state by second variation. In r²SCAN the spin moments within atomic spheres are Cr ±2.84 μB. This calculation leaves out the U, so its moments and gap differ from the ground state's. Without spin–orbit coupling, and on a rough k-mesh, the gap is about 2.2 eV.", "The anisotropy is for 0 K, and includes the dipolar energy. We haven't tested the orbital moments against measurements.", "The remaining notes are on the crystal's structure and ground state.", "In our tests on five chlorides and bromides, the gap in r²SCAN with a U was up to 1.5 eV too narrow.", "r²SCAN+U+rVV10 can choose the wrong magnetic order, or give one to a crystal that really has none."], "values": {"anisotropy_constant_MJ_per_m3": 0.0002, "anisotropy_energy_meV_per_magnetic_atom": 0.0003, "hard_axis": "[0.61 −0.61 1]", "direction_is_clear_of_the_known_error": false, "orbital_moments_μB": {"spins along [110]": {"Cr": 0.015, "Br": 0.002}, "spins along [−0.41 0.41 1]": {"Cr": 0.015, "Br": 0.002}}}, "structure": {"cell": {"a": 7.294, "c": 6.29}, "sites": [["Rb", "2d", "1/3", "2/3", 0.2646], ["Li", "1a", 0, 0, 0], ["Cr", "1b", 0, 0, 0.5], ["Br", "6i", 0.1626, 0.8374, 0.733]], "relaxed_in": "r²SCAN+U+rVV10 (U = 1 eV on Cr)", "starting_structure": "a calculated one, made by putting other elements into a structure from the Materials Project or the Crystallography Open Database and relaxing it with the learned potential PET-OMat"}, "ground_state": {"method": "r²SCAN+U+rVV10", "program": "dft", "energy_above_hull_meV_per_atom": 0, "magnetic_order": "antiferromagnetic"}, "notes_on_the_results": {"notes": ["In the calculated order, spins are opposed in all of the Cr–Cr pairs at 6.29 Å and in 2/3 at 7.29 Å. The real crystal's pattern can be another.", "The easiest direction comes out as [110]. Spins along [−0.41 0.41 1] cost 0.0003 meV per magnetic atom more, and along [0.61 −0.61 1], the hardest, 0.0142. The barrier between the first two is K = 0.0002 MJ/m³. K is less than semilocal functionals usually miss by in an insulator, so which direction is easier isn't settled. The order has less symmetry than the crystal, and this is for the domain whose spins are reversed by the shortest step along a and kept by that along [110].", "In meV per magnetic atom, the energy along [−0.41 0.41 1] less that along [110] is made of −0.0046 from spin–orbit coupling in second variation and +0.0049 from the dipolar fields between the atoms (without a sample's shape). Half the change in each element's spin–orbit energy is Rb −0.0002, Li +0.0000, Cr +0.0066, Br −0.0108. That splits what two elements cause together equally between them, and would add up to the first part if second order were exact.", "Orbital moments are means over a site's atoms, projected on orthogonalised (Löwdin) atomic orbitals, in second variation, and positive where parallel to the atom's spin.", "The dipolar part is summed over the spin density of the run without spin–orbit coupling. It leaves out each atom's field on itself, taking an atom to be all the points that lie nearest to it. With touching spheres as the atoms, it would be +0.0051 meV per magnetic atom, in place of +0.0049.", "In its projected form, r²SCAN sees the spin density only along the direction that is being tested, so a tilt of the spins away from that direction has no exchange field.", "The finest k-mesh has 192 points, with a smearing of 0.05 eV. The directions are compared by their free energies at that smearing. The PAW data and the cutoff, of 528 eV, are the defaults of the DFT code."]}, "run_times": {"this_property": ["r²SCAN single point (20 atoms, 24 k-points, spin-polarised): 24 s on 4 vCPUs (Intel Xeon).", "NumPy and SciPy, dipolar sum over the spin density: 17 s on 4 vCPUs (Intel Xeon).", "r²SCAN single point with force-theorem magnetic anisotropy, continued from the converged state, 2 runs (20 atoms, 24 k-points, spin-polarised): 1.7 min and 4.2 min (192-point k-mesh for the non-self-consistent bands) on 4 vCPUs (Intel Xeon).", "Together these used 26 vCPU-minutes."]}}